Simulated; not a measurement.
{"material": "amorphous Mg₅₆Cu₂₃P₂₁", "nominal_atomic_percent": {"Cu": 23.0, "Mg": 56.0, "P": 21.0}, "how_its_cells_were_made": "The learned potential PET-MAD-S 1.6 cooled 6 melts of about 100 atoms (starting temperature 1300 to 1500 K) at 14 to 17 K/ps, with its pressure corrected to DFT's, to 45% of their starting temperature, and then to 300 K in a few ps. VASP, in r²SCAN at one k-point, without spin, then relaxed each glass's atoms and volume at 0 K. So fast a quench leaves more disorder than a real glass has, and the composition may really crystallise or unmix.", "caution": "Some of these results are doubtful; see the notes after them.", "cell": "Number 6 of 6. One cell's values scatter about the glass's.", "atoms_in_the_cell": {"Cu": 23, "Mg": 56, "P": 21}, "structure": {"method": "A learned potential's quench, relaxed in r²SCAN by VASP.", "cubic_cell_side_angstrom": 12.302, "positions_angstrom": {"Cu": [[9.45, 7.56, 9.9], [1.46, 6.65, 9.63], [7.15, 7.68, 11.5], [8.28, 3.59, 12.12], [10.36, 7.99, 2.33], [11.32, 6.58, 0.7], [9.06, 6.32, 12.1], [9.98, 3.06, 10.49], [10.33, 9.93, 10.04], [7.75, 9.63, 9.99], [8.01, 12.26, 1.08], [5.81, 5.77, 10.57], [0.28, 5.2, 8.01], [8.33, 1.36, 11.28], [6.57, 8.96, 3.19], [10.5, 4.35, 0.2], [7.99, 7.64, 1.77], [7.09, 9.86, 0.66], [6.64, 4.87, 8.18], [7.49, 6.28, 6.31], [8.27, 5.24, 10.09], [7.48, 3.54, 2.93], [8.78, 11.3, 11.37]], "Mg": [[8.57, 2.98, 8.45], [7.3, 11.32, 5.63], [6.87, 5.33, 0.79], [3.18, 1.55, 11.42], [9.98, 0.25, 6.66], [1.76, 4.02, 9.93], [1.68, 3.25, 6.23], [4.03, 5.55, 8.57], [0.64, 11.6, 6.53], [1.46, 6.15, 0.14], [5.9, 11.59, 2.46], [11.67, 2.76, 8.32], [5.83, 8.29, 5.96], [9.23, 9.21, 7.39], [11.45, 0.02, 3.96], [12.07, 6.41, 3.28], [9.68, 5.8, 7.67], [1.14, 6.37, 5.94], [12.16, 2.33, 11.76], [10.42, 0.41, 9.83], [9.0, 7.72, 4.56], [11.23, 5.53, 10.34], [3.45, 11.74, 5.38], [0.99, 11.17, 9.68], [1.56, 12.05, 1.89], [9.53, 2.16, 1.57], [6.08, 11.92, 11.65], [5.98, 2.04, 4.59], [9.42, 5.28, 2.43], [3.45, 10.14, 0.5], [6.77, 6.12, 3.65], [3.03, 2.8, 2.52], [5.21, 4.91, 5.88], [4.8, 10.64, 9.1], [9.51, 8.87, 12.24], [6.21, 2.18, 1.11], [2.58, 8.24, 7.86], [11.77, 7.91, 8.24], [6.95, 7.38, 8.77], [3.15, 8.91, 4.08], [11.34, 4.13, 5.5], [3.32, 5.92, 3.43], [4.22, 4.71, 0.05], [7.47, 12.27, 8.95], [11.02, 11.56, 0.36], [3.7, 7.5, 10.75], [0.0, 8.33, 11.14], [11.78, 9.01, 4.79], [0.53, 8.89, 1.77], [12.27, 3.75, 2.01], [8.93, 10.23, 2.54], [5.6, 2.46, 7.64], [6.28, 3.2, 10.48], [8.25, 3.9, 5.47], [5.37, 7.8, 1.16], [3.06, 0.91, 8.19]], "P": [[5.13, 4.28, 2.66], [5.29, 10.31, 4.49], [7.67, 1.1, 3.04], [5.37, 9.4, 11.3], [3.61, 6.98, 5.82], [3.8, 1.96, 5.88], [11.87, 1.22, 1.81], [2.71, 10.74, 7.75], [1.3, 4.5, 3.99], [3.96, 0.46, 1.3], [1.04, 10.49, 12.14], [11.21, 10.75, 8.15], [5.09, 0.95, 9.71], [1.14, 1.44, 9.74], [11.95, 1.61, 5.95], [6.84, 9.87, 7.85], [1.31, 10.74, 4.12], [2.01, 3.66, 0.27], [7.71, 1.36, 6.66], [2.93, 7.78, 1.77], [9.65, 10.51, 4.96]]}}, "density": {"method": "The volume that VASP's r²SCAN gave after the learned potential's quench.", "known_error": "Against 31 measured amorphous metals it was 3% high on average, and its root-mean-square error in a change was 9%.", "g_per_cm3": 3.1}, "resistivity": {"method": "Calculated by the Kubo–Greenwood formula, in r²SCAN without spin, by our plane-wave PAW DFT code, at 500 eV on a shifted 3×3×3 mesh. The formula's delta function is broadened to a half-width of 0.1 eV at 1/e of its height. The conductivity is averaged over the axes. The structure is VASP's relaxed one, with no thermal motion, so the temperature enters only by the Fermi function. Spin–orbit coupling, localisation beyond the cell, and a real sample's impurities, voids and surfaces are left out.", "known_error": "It narrowly missed our bar on 93 measured amorphous metals with under 40% of Mn, Fe and Co. It was about 10% low on average, and the root-mean-square error of the logarithm was 26% (32% among films), against 53% for one constant. By a split made afterwards, the 71 that are based on transition metals give 21% against 28%, with 83% of clearly different pairs in the right order, where our bar is 85%. All ten that measure over 300 µΩ cm came out at 0.4 to 0.7 of that. Only one of the 93 held nitrogen, and none was a boride or phosphide of an early transition metal.", "cautions": ["Some of these results are doubtful; see the notes after them."], "at_300_k_microohm_cm": 339.0, "at_other_broadenings_microohm_cm": {"0.05 eV": 521.0, "0.2 eV": 331.0, "0.4 eV": 311.0}, "notes_on_the_results": {"cautions": ["In this cell, the program found no broadening at which the conductivity is level at 300 K.", "Halving or doubling the broadening changes it by over a fifth, so it isn't converged.", "The ten checked alloys that were calculated at over 200 µΩ cm came out at 0.5 to 1.4 of their measured values, and mostly too low."]}}, "density_of_states": {"method": "Our sums over the same levels, in r²SCAN without spin, by our plane-wave PAW DFT code, each broadened by exp(−x²/s²) with s = 0.15 eV, and counting both spins.", "known_error": "It wasn't checked against measurements. A measured Sommerfeld coefficient is larger than the bare one, by the electrons' coupling to vibrations and spins.", "at_the_fermi_level_per_ev_and_atom": 0.21}, "notes_on_the_results": {"caution": ["Some or all of this alloy's cells have partly unmixed, into domains about as wide as a cell. So the values can depend on the cell's size, and needn't be a uniform glass's."]}, "run_times": ["r²SCAN ground state and Kubo–Greenwood sums in our DFT code (100 atoms): 177 s on 16 vCPUs (AMD EPYC)."]}